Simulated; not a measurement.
{"formula": "K3VSi2O7", "space_group": "Cmcm", "property": "relaxed structure and formation energy", "method": {"name": "r²SCAN+U (U = 1 eV on V)", "program": "dft", "known_error": "On oxides and halides with a U in our tests, it missed measured formation enthalpies by 0.03 eV per atom and volumes by 1% on average. Its competing phases and elements may have used any of our builds. Put on one zero, their energies agreed within 0.13 meV per atom in nine of ten, but about one magnetic run in fifty ended in another state."}, "notes": ["A learned potential took the relaxation's first steps, and DFT finished it. No distortion of lower symmetry was looked for, except any that an order of spins or orbitals brings, so the crystal may be unstable against one.", "The hull is built from a list of measured and predicted phases of these elements, in the same method. Most of those were relaxed by a learned potential and then loosely by DFT, which in a few left the potential's cell as it was.", "The energies of the metals with a U, and of O₂, F₂ and Cl₂, each have a shift that is fitted to measured formation enthalpies.", "A label such as K1 counts that element's sites, in the structure's order.", "The formation energy is relative to bcc K, V's fitted energy, diamond Si and O₂'s fitted energy.", "Its gap is called direct or indirect in the zone of the magnetic cell, which is twice as large as the crystal's primitive cell and folds its bands.", "In our tests on oxides, the gap in r²SCAN with a U missed measured ones by 0.5 eV on average, and was about as often too wide as too narrow.", "r²SCAN+U can choose the wrong magnetic order, or give one to a crystal that really has none.", "With a U, an order of the d orbitals can distort a crystal far more than it really does."], "caution": "Some of these results are doubtful; see the notes after them.", "values": {"formation_energy_eV_per_atom": -2.677, "energy_above_hull_meV_per_atom": 0, "band_gap_eV": 1.46, "gap_is_direct": true, "least_direct_gap_eV": 1.46, "density_g_per_cm3": 3.14, "volume_Å3_per_atom": 13.69, "magnetic_order": "antiferromagnetic", "kind_of_order_is_decided_in_this_method": true, "net_moment_μB_per_formula_unit": 0.0, "dimensions_of_bonding": 3, "is_polar": false, "nearest_neighbours_Å": {"Si–O": 1.61, "V–O": 2.01, "K–O": 2.66}, "neighbours": {"K1": "8 O (2 at 2.66, 4 at 2.73 and 2 at 3.05 Å) [1 more O at 3.48 Å]", "K2": "9 O at 2.74 to 3.05 Å and 1 Si at 2.99 Å [1 more O at 3.66 Å]", "V": "6 O (4 at 2.01 and 2 at 2.13 Å) [VO₆ octahedron]", "Si": "4 O (1 at 1.61, 2 at 1.62 and 1 at 1.66 Å) [SiO₄ tetrahedron]", "O1": "2 Si at 1.66 Å (167° apart) and 2 K at 3.05 Å", "O2 and O3": "1 Si at 1.61 to 1.62 Å, 1 V at 2.01 to 2.13 Å (Si–O–V 155 to 165°) and 4 K at 2.66 to 3.05 Å"}, "shortest_distances_of_other_pairs_Å": {"Si–Si": 3.31, "K–V": 3.37, "V–Si": 3.6, "K–K": 3.79}, "lowest_mixture_of_other_formulas": [{"formula": "K2SiO3", "space_group": "Cmce", "share_of_atoms": 0.462, "formation_energy_eV_per_atom": -2.612, "structure_is_by_analogy": true}, {"formula": "K2Si2O5", "space_group": "P2_1/c", "share_of_atoms": 0.346, "formation_energy_eV_per_atom": -2.821, "structure_is_by_analogy": true}, {"formula": "V2O3", "space_group": "C2/c", "share_of_atoms": 0.192, "formation_energy_eV_per_atom": -2.517, "structure_is_from": "the Materials Project"}], "energy_above_that_mixture_meV_per_atom": -12}, "structure": {"cell": {"a": 5.48, "b": 9.649, "c": 13.459}, "sites": [["K", "4c", 0, 0.007, 0.25], ["K", "8f", 0, 0.3351, 0.0949], ["V", "4a", 0, 0, 0], ["Si", "8f", 0, 0.3345, 0.6272], ["O", "4c", 0, 0.6464, 0.25], ["O", "8f", 0, 0.1722, 0.5994], ["O", "16h", 0.2425, 0.4124, 0.5862]], "relaxed_in": "r²SCAN+U (U = 1 eV on V)", "before_relaxation": {"source": "a guess, made by putting other elements into another crystal's structure, and relaxing or resizing it with learned potentials", "space_group": "P6_3/mmc", "cell": {"a": 5.52, "c": 13.454}, "sites": [["K", "2b", 0, 0, 0.25], ["K", "4f", "1/3", "2/3", 0.5954], ["V", "2a", 0, 0, 0], ["Si", "4f", "1/3", "2/3", 0.1268], ["O", "2c", "1/3", "2/3", 0.25], ["O", "12k", 0.1721, 0.3442, 0.09]]}}, "notes_on_the_results": {"notes": ["The crystal's relaxation began in space group P6_3/mmc with 26 atoms in the primitive cell, and didn't keep that symmetry.", "Through its 6 O, V shares corners with 6 Si. Through its 4 O, Si shares corners with 3 V and 1 Si (Si–O–Si 167°). That count leaves out K.", "The K₂SiO₃ in the mixture lies 5 meV per atom below a measured form, which is in space group P2_1/c (COD 1530995).", "The K₂Si₂O₅ in the mixture lies 4 meV per atom below a measured form, which is in space group Cc (COD 2003026).", "No other structure of this formula was found to lie lower.", "Occupations of the d shells' natural orbitals, out of 1 for each spin, with U = 1 eV on V: V, majority 0.99 × 2, 0.24, 0.18, 0.15 and minority 0.20, 0.17, 0.11, 0.07 × 2.", "The electrons with a U may settle in several states, and this is the lowest that a search found in this cell. The orbitals with a U have less symmetry than the starting structure, and the atoms were free to follow."]}, "run_times": {"relaxation_and_ground_state": ["The learned potential PET-OMat, first guess at the structure, which DFT may not use (26 atoms): 8 s on 4 vCPUs (Intel Xeon).", "r²SCAN+U single point (26 atoms, 32 k-points, spin-polarised): 43 s on 4 vCPUs (Intel Xeon).", "r²SCAN+U search for the lowest filling of the orbitals, 3 runs (spin-polarised, light settings): from 1.8 min (52 atoms, 4 k-points) to 7.5 min (26 atoms, 18 k-points) on 4 vCPUs (Intel Xeon), summing to 12 min.", "r²SCAN+U single point, 16 runs: from 15 s (26 atoms, 16 k-points, light settings) to 84 s (52 atoms, 8 k-points, spin-polarised, light settings) on 4 vCPUs, summing to 11 min.", "r²SCAN+U single point, 8 runs (spin-polarised): from 18 s (52 atoms, 12 k-points, light settings) to 74 s (52 atoms, 60 k-points) on 16 vCPUs (Intel Xeon), summing to 5.1 min.", "r²SCAN+U relaxation, 3 runs (26 atoms, 32 k-points, spin-polarised): from 21 s (7 steps) to 72 s (16 steps) on 16 vCPUs (Intel Xeon), summing to 1.9 min.", "r²SCAN+U single point with band energies, 2 runs (52 atoms, 60 k-points, spin-polarised): 69 s (bands at 10 k-points) and 78 s (bands at 47 k-points) on 16 vCPUs (Intel Xeon).", "Together these used 4.1 vCPU-hours."]}}